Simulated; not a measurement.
{"formula": "SrCa5Cd3", "space_group": "P6_3/mcm", "property": "pair of antisites", "of": {"defect": "two of Ca, Cd and Sr on each other's sites", "charge": 0}, "method": {"name": "r²SCAN supercell, relaxed in a fixed cell", "program": "dft", "known_error": "It wasn't checked against measurement; in our tests larger cells changed it by up to 0.52 eV, and may change it by more where the two atoms aren't neighbours or leave their sites."}, "notes": ["An element's sites are numbered in the order in which the structure lists them."], "structure": {"cell": {"a": 9.813, "c": 7.147}, "sites": [["Sr", "2b", 0, 0, 0], ["Ca", "4d", "1/3", "2/3", 0], ["Ca", "6g", 0.3391, 0, 0.25], ["Cd", "6g", 0.6663, 0, 0.25]], "relaxed_in": "r²SCAN", "starting_structure": "a calculated one from the Alexandria database"}, "values": {"energy_to_exchange_two_nearby_atoms_eV": null}, "ground_state": {"method": "r²SCAN", "program": "dft", "energy_above_hull_meV_per_atom": 54, "magnetic_order": "none"}, "notes_on_the_results": {"notes": ["Its energy isn't settled. Of the 31 atoms over 6.3 Å away, it moves 10 by more than the 0.5 Å that is allowed. The largest such move is Ca's 1.10 Å, so the supercell may be too small for it, or the crystal unstable. The crystal itself has a lower form, into which the defect lets it relax. With both atoms back on their own sites, the supercell of 54 atoms relaxes to 10 meV per atom under the crystal, or 0.52 eV in all. There Ca has moved furthest, by 1.19 Å, and to within 0.1 Å the space group is Cmc2_1. In a metal, so small a gain may come from the sampling of k-points. In a supercell of 54 atoms that repeats every 9.8 Å, the calculation gave 0.05 eV for the exchange of Ca2–Sr (3.78 Å). The swap is set against the supercell relaxed without it, which lies 0.52 eV under the undistorted crystal. A lone swap's energy in this crystal may be very different, so nothing here counts as a value. A learned potential (PET-OMat) gave DFT its first guess. Ca2–Cd (3.57 Å) doesn't count, since on relaxing one of the two atoms goes back to its own site."]}, "run_times": {"this_property": ["The learned potential PET-OMat, relaxations of a supercell with an antisite pair (54 atoms, 7 defect positions): 66 s on 16 vCPUs (AMD EPYC).", "r²SCAN relaxation in a fixed cell, 9 runs (54 atoms, 18 k-points): from 49 s (2 steps) to 7.9 min (15 steps) on 16 vCPUs (Intel Xeon), summing to 35 min.", "r²SCAN single point, 3 runs: from 24 s (18 atoms, 324 k-points) to 5.3 min (54 atoms, 108 k-points) on 16 vCPUs (Intel Xeon), summing to 9.1 min.", "r²SCAN single point (18 atoms, 54 k-points): 23 s on 4 vCPUs (Intel Xeon).", "Together these used 12 vCPU-hours.", "Its runs, timed or not, include those on the perfect crystal."]}}